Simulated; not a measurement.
{"formula": "K3BiPu2Se6", "space_group": "C2/m", "property": "relaxed structure and formation energy", "method": {"name": "r²SCAN+rVV10", "program": "dft", "known_error": "On compounds of Pa to Cm in our tests, with or without rVV10, it missed over 50 measured formation enthalpies by 0.07 to 0.08 eV per atom and 147 volumes by 2.2% on average. Its competing phases and elements may have used any of our builds. Put on one zero, their energies agreed within 0.13 meV per atom in nine of ten, but about one magnetic run in fifty ended in another state."}, "notes": ["A learned potential took the relaxation's first steps, and DFT finished it. No distortion of lower symmetry was looked for, except any that an order of spins or orbitals brings, so the crystal may be unstable against one.", "The hull is built from a list of measured and predicted phases of these elements, in the same method. Most of those were relaxed by a learned potential and then loosely by DFT, which in a few left the potential's cell as it was.", "In our tests the cohesive energies of Th to Cm missed by up to 1 eV per atom.", "Without spin–orbit coupling, which lowers free atoms of Tl, Pb, Bi and Po, the cohesive energy is too high.", "The density takes Pu's mass number as 244.", "A label such as K1 counts that element's sites, in the structure's order.", "The formation energy is relative to bcc K, rhombohedral Bi, distorted δ-Pu (not its usual form, antiferromagnetic in r²SCAN+rVV10, unlike the real metal) and trigonal Se.", "Our list of phases has no other structure of this formula, so none was compared.", "A partly filled 5f shell has several states in r²SCAN, and a calculation can end in one that is up to 0.1 eV per atom above the lowest, with another gap and another ranking of the magnetic orders.", "The moments on plutonium are the spins alone, without the orbital moment, which opposes the spin and is usually as large or larger. The real moments on plutonium, and their order, may be quite different, or they may vanish. With five 5f electrons plutonium's real moment is about 1 μB at most, and with six it is zero, so a larger spin here doesn't mean a larger real moment.", "Plutonium has no stable isotope, so this crystal is radioactive.", "r²SCAN+rVV10 can choose the wrong magnetic order, or give one to a crystal that really has none."], "caution": "Some of these results are doubtful; see the notes after them.", "structure": {"cell": {"a": 7.437, "b": 12.872, "c": 7.928, "beta": 108.23}, "sites": [["K", "2a", 0, 0, 0], ["K", "4g", 0, 0.335, 0], ["Bi", "2d", 0, 0.5, 0.5], ["Pu", "4h", 0, 0.1669, 0.5], ["Se", "4i", 0.2354, 0, 0.7117], ["Se", "8j", 0.2383, 0.3323, 0.7123]], "relaxed_in": "r²SCAN+rVV10", "before_relaxation": {"source": "a calculated one from the Alexandria database", "space_group": "C2/m", "cell": {"a": 7.448, "b": 12.899, "c": 8.059, "beta": 107.92}, "sites": [["K", "2a", 0, 0, 0], ["K", "4g", 0, 0.3361, 0], ["Bi", "2d", 0, 0.5, 0.5], ["Pu", "4h", 0, 0.1669, 0.5], ["Se", "4i", 0.2287, 0, 0.7072], ["Se", "8j", 0.2394, 0.3299, 0.7079]]}}, "values": {"formation_energy_eV_per_atom": -1.535, "energy_above_hull_meV_per_atom": 0, "cohesive_energy_eV_per_atom": 3.95, "band_gap_eV": 0.89, "gap_is_direct": true, "least_direct_gap_eV": 0.89, "density_g_per_cm3": 5.94, "volume_Å3_per_atom": 30.03, "magnetic_order": "antiferromagnetic", "kind_of_order_is_decided_in_this_method": true, "net_moment_μB_per_formula_unit": 0.0, "dimensions_of_bonding": 3, "is_polar": false, "nearest_neighbours_Å": {"Pu–Se": 2.94, "Bi–Se": 2.96, "K–Se": 3.28}, "neighbours": {"K1": "6 Se (2 at 3.28 and 4 at 3.30 Å) [KSe₆ octahedron, angles 81 to 99°]", "K2": "6 Se (2 at 3.28, 2 at 3.29 and 2 at 3.30 Å) [KSe₆ octahedron, angles 81 to 99°]", "Bi": "6 Se at 2.96 Å [BiSe₆ octahedron, angles 86 to 94°]", "Pu": "6 Se at 2.94 Å [PuSe₆ octahedron, angles 86 to 93°]", "Se1": "2 Pu at 2.94 Å, 1 Bi at 2.96 Å and 3 K at 3.28 Å", "Se2": "2 Pu at 2.94 Å, 1 Bi at 2.96 Å and 3 K (1 at 3.29 and 2 at 3.30 Å)"}, "lowest_mixture_of_other_formulas": [{"formula": "KPuSe2", "space_group": "R-3m", "share_of_atoms": 0.667, "formation_energy_eV_per_atom": -1.837, "structure_is_from": "Alexandria"}, {"formula": "KBiSe2", "space_group": "R-3m", "share_of_atoms": 0.333, "formation_energy_eV_per_atom": -0.928}], "energy_above_that_mixture_meV_per_atom": -1}, "notes_on_the_results": {"notes": ["Through its 6 Se, Bi shares edges with 6 Pu. Through its 6 Se, Pu shares edges with 3 Bi and 3 Pu. That count leaves out K.", "In its magnetic order, a distortion shifts atoms by up to 0.02 Å, which is averaged out in the structure that is given.", "Its gap is called direct or indirect in the zone of the magnetic cell, which is 4 times as large as the crystal's primitive cell and folds its bands. r²SCAN puts the filled 5f levels of plutonium too high and the empty ones too low, so the real gap may be much wider than r²SCAN's. The calculation leaves out spin–orbit coupling, which may narrow or close its gap. In our tests on 266 insulators with bismuth, it took 0.45 eV off the gap in the median, and up to 1.7.", "A further run with spin–orbit coupling didn't finish."]}, "run_times": {"relaxation_and_ground_state": ["The learned potential PET-OMat, first guess at the structure, which DFT may not use (12 atoms): 11 s on 4 vCPUs (AMD EPYC).", "r²SCAN+rVV10 single point, 4 runs (12 atoms, spin-polarised): from 3.3 min (3×3×3 k-mesh) to 4.1 min (36 k-points, light settings) on 4 vCPUs (Intel Xeon), summing to 15 min.", "r²SCAN+rVV10 single point, 16 runs (spin-polarised): from 25 s (12 atoms, 42 k-points, light settings) to 23 min (48 atoms, 48 k-points) on 16 vCPUs, summing to 56 min.", "r²SCAN+rVV10 single point (24 atoms, 96 k-points, spin-polarised): 43 min on 32 vCPUs (Intel Xeon).", "r²SCAN+rVV10 relaxation, 2 runs (spin-polarised): 5.8 min (12 atoms, 60 k-points, 6 steps) and 50 min (48 atoms, 16 k-points, 5 steps) on 16 vCPUs (Intel Xeon).", "r²SCAN+rVV10 relaxation (24 atoms, 32 k-points, spin-polarised, 4 steps): 32 min on 32 vCPUs (Intel Xeon).", "r²SCAN+rVV10 relaxation, with its SCF unconverged (24 atoms, 32 k-points, spin-polarised): 4.2 min on 16 vCPUs (AMD EPYC).", "r²SCAN+rVV10 single point, with its SCF unconverged (24 atoms, 96 k-points, spin-polarised): 32 min on 16 vCPUs (Intel Xeon).", "r²SCAN+rVV10 single point with band energies, 3 runs (48 atoms, spin-polarised): from 23 min (12 k-points, bands at 11 k-points) to 72 min (48 k-points, bands at 48 k-points) on 16 vCPUs, summing to 2.1 h.", "r²SCAN+rVV10+SOC single point with band energies, unfinished (48 atoms, 12 k-points, bands at 11 k-points): 5.0 h on 16 vCPUs (Intel Xeon).", "Together these used 194 vCPU-hours."]}}